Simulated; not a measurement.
{"formula": "Pt5InSn", "space_group": "P4/mmm", "property": "Bader charges", "method": {"name": "r²SCAN, with Bader's analysis of the density", "program": "our DFT code", "known_error": "In our tests on over 100 crystals, our DFT code's and VASP's mean charges of an element differed by 0.01 e in the median, and by about 0.3 e at most, in perchlorates, where our DFT code's match a calculation with all the electrons."}, "notes": ["Sites are numbered by element in the order of the structure's list, and are given only where an element's atoms differ by 0.05 e or more.", "A Bader charge is not an oxidation state: in a salt it's usually smaller, and in an alloy it also counts how the atoms share the space.", "Our own script averages the atoms' charges, and gives any maximum of the density on a bond between two like atoms of a non-metal or metalloid to those atoms.", "Electrons between the atoms, as in an electride, count as an atom's unless the density has a maximum there.", "The values leave out spin–orbit coupling."], "structure": {"cell": {"a": 3.994, "c": 7.691}, "sites": [["Pt", "1a", 0, 0, 0], ["Pt", "4i", 0, 0.5, 0.263], ["In", "1c", 0.5, 0.5, 0], ["Sn", "1b", 0, 0, 0.5]], "relaxed_in": "r²SCAN", "starting_structure": "a calculated one from the Alexandria database"}, "values": {"mean_charges_e": {"Pt": -0.45, "In": 1.18, "Sn": 1.07}, "charges_of_unlike_sites_e": {"Pt1": -0.41, "Pt2": -0.46}, "mean_basin_volumes_Å3": {"Pt": 18.9, "In": 12.7, "Sn": 15.5}}, "ground_state": {"method": "r²SCAN", "program": "our DFT code", "energy_above_hull_meV_per_atom": 42, "magnetic_order": "none"}, "run_times": {"this_property": ["Our DFT code, r²SCAN single point with Bader charges (7 atoms, 810 k-points): 21 s on 4 vCPUs (AMD EPYC)."]}}